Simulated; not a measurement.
{"formula": "Cs2MgH4", "space_group": "I4/mmm", "property": "Bader charges", "method": {"name": "r²SCAN, with Bader's analysis of the density", "program": "our DFT code", "known_error": "In our tests on over 100 crystals, our DFT code's and VASP's mean charges of an element differed by 0.01 e in the median, and by about 0.3 e at most, in perchlorates, where our DFT code's match a calculation with all the electrons."}, "notes": ["A Bader charge is not an oxidation state: in a salt it's usually smaller, and in an alloy it also counts how the atoms share the space.", "Our own script averages the atoms' charges, and gives any maximum of the density on a bond between two like atoms of a non-metal or metalloid to those atoms.", "The remaining notes are on the crystal's structure and ground state.", "The measured crystal that matches it was made under high pressure, and may be only metastable at normal pressure.", "The gap in r²SCAN is typically 20 to 30% too narrow, by our tests."], "values": {"mean_charges_e": {"Cs": 0.75, "Mg": 1.64, "H": -0.79}, "mean_basin_volumes_Å3": {"Cs": 37.0, "Mg": 6.5, "H": 14.1}}, "structure": {"cell": {"a": 4.291, "c": 14.844}, "sites": [["Cs", "4e", 0, 0, 0.3535], ["Mg", "2a", 0, 0, 0], ["H", "4c", 0, 0.5, 0], ["H", "4e", 0, 0, 0.1305]], "relaxed_in": "r²SCAN", "starting_structure": "a measured one, of the deuterated compound, from the Crystallography Open Database"}, "ground_state": {"method": "r²SCAN", "program": "our DFT code", "energy_above_hull_meV_per_atom": 6, "magnetic_order": "none"}, "run_times": {"this_property": ["Our DFT code, r²SCAN single point with Bader charges (7 atoms, 288 k-points): 4 s on 4 vCPUs (AMD EPYC)."]}}